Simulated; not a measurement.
{"formula": "BaCu2S2", "space_group": "Pnma", "property": "Seebeck coefficient against doping and temperature", "of": {"carriers": "holes"}, "method": {"name": "Boltzmann equation at a constant relaxation time, on HSE06's bands with spin–orbit coupling, as our own script fitted them to its levels and r²SCAN's", "program": "The DFT code and BoltzTraP2 26.3.1", "known_error": "In our only tests with gaps over 1 eV in r²SCAN, on three oxides and TiCoSb, whose gaps reach 2.2 eV, it fell short of all 14 measured coefficients, typically by a third."}, "notes": ["BoltzTraP2 interpolated the bands from 175 k-points that symmetry leaves distinct, and misses further points near the edges by about 2 meV.", "Each mass is that of one parabolic band with as many holes and the same conductivity or Seebeck coefficient.", "The values without an axis are for grains of all orientations side by side.", "While one sign of carrier conducts, the coefficient depends on how the relaxation time changes with energy, and not on its length. The second set of values has scattering in proportion to the density of states, which in doped crystals missed measurements by more, nearly always falling short, and sometimes had the wrong sign.", "Doping only moves the Fermi level in the static crystal's bands, which is crude at 10²¹ per cm³. Phonon drag and polarons are left out, and whether the crystal can be so doped or so heated isn't calculated.", "The remaining notes are on the crystal's structure and ground state.", "A real form can lie above another if it is made at high pressure or temperature. DFT can also misrank two forms, as r²SCAN puts rutile above anatase, and hcp Co above bcc.", "r²SCAN puts Cu's and Ag's filled d levels too high, so such a compound's gap is typically 0.6 to 1.1 eV too narrow, and can close."], "structure": {"cell": {"a": 9.238, "b": 4.026, "c": 10.356}, "sites": [["Ba", "4c", 0.2394, 0.25, 0.1759], ["Cu", "4c", 0.0567, 0.25, 0.8858], ["Cu", "4c", 0.0828, 0.25, 0.4561], ["S", "4c", 0.3433, 0.25, 0.4586], ["S", "4c", 0.4814, 0.25, 0.8332]], "relaxed_in": "r²SCAN", "starting_structure": "a measured one from the Crystallography Open Database"}, "values": {"net_doping_per_cm3": [1e+18, 1e+19, 1e+20, 1e+21], "seebeck_coefficient_microvolt_per_K": {"300 K": [469, 274, 108, 60], "600 K": [584, 388, 210, 100], "900 K": [668, 471, 283, 134]}, "seebeck_coefficient_with_scattering_by_density_of_states_microvolt_per_K": {"300 K": [412, 220, 57, 15], "600 K": [502, 305, 121, 19], "900 K": [566, 368, 178, 41]}, "seebeck_coefficient_by_axis_microvolt_per_K": {"a": {"300 K": [480, 286, 122, 63], "600 K": [603, 407, 226, 90], "900 K": [674, 476, 284, 113]}, "b": {"300 K": [462, 266, 96, 52], "600 K": [564, 367, 187, 99], "900 K": [651, 454, 267, 141]}, "c": {"300 K": [489, 295, 132, 69], "600 K": [624, 428, 247, 108], "900 K": [699, 502, 310, 137]}}, "conductivity_over_relaxation_time_1e18_per_ohm_m_s": {"300 K": [0.039, 0.38, 3.3, 23], "600 K": [0.031, 0.31, 2.8, 21], "900 K": [0.025, 0.25, 2.4, 19]}, "conductivity_over_relaxation_time_by_axis_1e18_per_ohm_m_s": {"a": {"300 K": [0.017, 0.17, 1.6, 15], "600 K": [0.015, 0.15, 1.5, 13], "900 K": [0.013, 0.13, 1.3, 11]}, "b": {"300 K": [0.078, 0.76, 6.2, 29], "600 K": [0.056, 0.55, 4.8, 28], "900 K": [0.041, 0.41, 3.8, 27]}, "c": {"300 K": [0.021, 0.21, 2.1, 25], "600 K": [0.022, 0.22, 2.2, 22], "900 K": [0.021, 0.21, 2.1, 19]}}, "fermi_level_below_the_valence_band_top_eV": {"300 K": [-0.08, -0.01, 0.08, 0.26], "600 K": [-0.22, -0.1, 0.04, 0.24], "900 K": [-0.4, -0.22, -0.03, 0.21]}, "conductivity_mass_in_electron_masses": {"300 K": [0.73, 0.74, 0.85, 1.2], "600 K": [0.91, 0.92, 0.99, 1.3], "900 K": [1.1, 1.1, 1.2, 1.5]}, "seebeck_mass_in_electron_masses": {"300 K": [0.83, 0.83, 0.85, 2.1], "600 K": [1.0, 1.0, 1.1, 1.8], "900 K": [1.3, 1.3, 1.4, 1.7]}, "highest_power_factor_over_relaxation_time_1e10_W_per_m_K2_s": {"300 K": 8.5, "600 K": 21, "900 K": 34}, "doping_at_that_power_factor_per_cm3": {"300 K": 9e+20, "600 K": 9e+20, "900 K": 9e+20}, "seebeck_coefficient_at_that_power_factor_microvolt_per_K": {"300 K": 65, "600 K": 108, "900 K": 139}, "with_a_coefficient_of_at_least_100_microvolt_per_K": {"highest_power_factor_over_relaxation_time_1e10_W_per_m_K2_s": {"300 K": 4.1}, "doping_at_that_power_factor_per_cm3": {"300 K": 5e+19}, "seebeck_coefficient_at_that_power_factor_microvolt_per_K": {"300 K": 148}}, "gap_of_these_bands_eV": 2.08}, "ground_state": {"method": "r²SCAN", "program": "dft", "energy_above_hull_meV_per_atom": 9, "magnetic_order": "none"}, "notes_on_the_results": {"notes": ["The bands are r²SCAN's, corrected by a fit to HSE06's own levels at 48 k-points. Near the edges the fit misses a point that is left out of it by about 10 meV, on average.", "The bands have a gap of 2.08 eV, against a gap of 1.33 eV in r²SCAN with spin–orbit coupling.", "Within 0.3 eV of their top, the valence bands have maxima at Γ (one valley) and at Γ (one valley, shared by 2 bands, 0.19 eV lower). Near the valence band's top the fit misses one of HSE06's own levels by 27 meV, so a valley there may be only the fit's, and the holes' masses and coefficients may be well off.", "The highest power factor is sought among the dopings of 10¹⁷ to 10²¹ per cm³ that give the coefficient the carriers' own sign, and leave the Fermi level within 0.5 eV of the gap. At 300 K its coefficient is under 100 μV/K in size, so the carriers' own conduction of heat would leave a poor thermoelectric.", "The remaining notes are on the crystal's structure and ground state.", "The crystal lies 9 meV per atom above another structure of this formula, one from our own calculations in space group P2_1/c."]}, "run_times": {"this_property": ["r²SCAN+SOC single point with band energies, 5 runs (20 atoms, 24 k-points): from 17 s (bands at 6 k-points) to 54 s (bands at 59 k-points) on 16 vCPUs (AMD EPYC), summing to 3.5 min.", "Gaussian-process model of a hybrid's correction to the bands, 4 runs: 2 to 3 s each on 4 vCPUs (AMD EPYC), summing to 9 s.", "HSE06+SOC single point with band energies, 6 runs (20 atoms, 8 k-points, light settings): from 82 s (bands at 6 k-points) to 2.4 min (bands at 9 k-points) on 32 vCPUs (AMD EPYC), summing to 10 min.", "BoltzTraP2, band interpolation and Boltzmann transport (20 atoms, 16 bands, 175 irreducible k-points): 5 s on 4 vCPUs (AMD EPYC).", "BoltzTraP2, band interpolation and search for valleys (20 atoms, 16 bands, 175 irreducible k-points): 3 s on 4 vCPUs (AMD EPYC).", "Together these used 6.5 vCPU-hours."]}}